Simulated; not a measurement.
{"formula": "CaTiO3", "space_group": "Pm-3m", "property": "effective masses", "method": {"name": "r²SCAN without spin–orbit coupling or phonons, as the bare bands' conductivity masses, averaged over each edge's carriers at 300 K", "program": "The DFT code and BoltzTraP2 26.3.1", "known_error": "In our tests against HSE06 with spin–orbit coupling, r²SCAN's mean masses were 8% off for the electrons of 12 semiconductors and 13% off for the holes of nine, which were mostly too light."}, "notes": ["The distance to the next band is the least at one k-point, among the states within 0.1 eV of the edge.", "The remaining notes are on the crystal's structure and ground state.", "The gap in r²SCAN is typically 20 to 30% too narrow, by our tests."], "structure": {"cell": {"a": 3.852}, "sites": [["Ca", "1a", 0, 0, 0], ["Ti", "1b", 0.5, 0.5, 0.5], ["O", "3c", 0, 0.5, 0.5]], "relaxed_in": "r²SCAN", "starting_structure": "a calculated one from the Materials Project"}, "values": {"electron_mass_mₑ": 0.67, "electron_density_of_states_mass_mₑ": 2.2, "effective_density_of_conduction_states_at_300_K_per_cm3": 8e+19, "conduction_bottom_at": "Γ", "distance_to_the_next_conduction_band_eV": 0.0, "hole_mass_mₑ": 1.8, "hole_density_of_states_mass_mₑ": 5.0, "effective_density_of_valence_states_at_300_K_per_cm3": 2.8e+20, "valence_top_at": "R", "distance_to_the_next_valence_band_eV": 0.0}, "ground_state": {"method": "r²SCAN", "program": "dft", "energy_above_hull_meV_per_atom": 66, "magnetic_order": "none"}, "notes_on_the_results": {"notes": ["Three bands meet at the conduction bottom.", "Three bands meet at the valence top.", "The remaining notes are on the crystal's structure and ground state.", "The crystal lies 66 meV per atom above another structure of this formula, a measured one (COD 1567488) in space group Pnma."]}, "run_times": {"this_property": ["r²SCAN single point with band energies, 6 runs (5 atoms, 256 k-points): from 2 s (bands at 44 k-points) to 5 s (bands at 320 k-points) on 4 vCPUs (AMD EPYC), summing to 20 s.", "BoltzTraP2, band interpolation and Boltzmann transport (5 atoms, 6 bands, 543 irreducible k-points): 32 s on 4 vCPUs (AMD EPYC).", "Together these used 3.5 vCPU-minutes."]}}